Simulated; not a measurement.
{"formula": "Hf2GaAl6", "space_group": "C2/m", "property": "relaxed structure and formation energy", "method": {"name": "r²SCAN", "program": "dft", "known_error": "On alloys and other crystals with few anions or none in our tests, it missed measured formation enthalpies by 0.05 eV per atom and volumes by 1.5% on average. Its competing phases and elements may have used any of our builds. Put on one zero, their energies agreed within 0.13 meV per atom in nine of ten, but about one magnetic run in fifty ended in another state."}, "notes": ["A learned potential took the relaxation's first steps, and DFT finished it. No distortion of lower symmetry was looked for, except any that an order of spins or orbitals brings, so the crystal may be unstable against one.", "The values with spin–orbit coupling rest on a further run, with no atom moved. All the others leave it out.", "The hull is built from a list of measured and predicted phases of these elements, in the same method. Most of those were relaxed by a learned potential and then loosely by DFT, which in a few left the potential's cell as it was.", "In our tests the cohesive energies of 22 transition metals missed by 0.4 eV per atom on average, and a compound carries its elements' errors in proportion.", "The states at the Fermi level are averaged over about 0.1 eV.", "A label such as Al1 counts that element's sites, in the structure's order.", "The formation energy is relative to hcp Hf, α-Ga and fcc Al.", "Our list of phases has no other structure of this formula, so none was compared."], "structure": {"cell": {"a": 13.084, "b": 3.991, "c": 6.339, "beta": 110.82}, "sites": [["Hf", "4i", 0.4457, 0, 0.686], ["Ga", "2a", 0, 0, 0], ["Al", "4i", 0.1065, 0, 0.6643], ["Al", "4i", 0.2223, 0, 0.3523], ["Al", "4i", 0.3268, 0, 0.9969]], "relaxed_in": "r²SCAN", "before_relaxation": {"source": "a calculated one from the Alexandria database", "space_group": "C2/m", "cell": {"a": 13.299, "b": 4.032, "c": 6.346, "beta": 111.37}, "sites": [["Hf", "4i", 0.445, 0, 0.6838], ["Ga", "2a", 0, 0, 0], ["Al", "4i", 0.1051, 0, 0.6666], ["Al", "4i", 0.2209, 0, 0.3539], ["Al", "4i", 0.3266, 0, 0.9967]]}}, "values": {"formation_energy_eV_per_atom": -0.286, "energy_above_hull_meV_per_atom": 109, "cohesive_energy_eV_per_atom": 4.41, "band_gap_eV": 0.0, "states_at_fermi_level_per_eV_per_atom": 0.28, "unenhanced_sommerfeld_coefficient_mJ_per_K2_per_mol_of_atoms": 0.67, "density_g_per_cm3": 6.32, "volume_Å3_per_atom": 17.19, "magnetic_order": "none", "formation_energy_with_spin_orbit_eV_per_atom": -0.287, "band_gap_with_spin_orbit_eV": 0.0, "states_at_fermi_level_with_spin_orbit_per_eV_per_atom": 0.29, "dimensions_of_bonding": 3, "is_polar": false, "nearest_neighbours_Å": {"Al–Al": 2.65, "Hf–Ga": 2.73}, "neighbours": {"Hf": "2 Ga at 2.73 Å, 9 Al (2 at 2.88, 3 at 2.91 and 4 at 2.94 Å) and 1 Hf at 3.16 Å [cuboctahedron]", "Ga": "4 Hf at 2.73 Å and 8 Al (2 at 2.93, 2 at 2.97 and 4 at 3.01 Å) [cuboctahedron]", "Al1": "7 Al at 2.82 to 3.03 Å, 4 Hf (2 at 2.88 and 2 at 2.94 Å) and 1 Ga at 2.93 Å [cuboctahedron]", "Al2": "8 Al at 2.65 to 3.03 Å, 3 Hf (2 at 2.91 and 1 at 2.94 Å) and 1 Ga at 2.97 Å [cuboctahedron]", "Al3": "8 Al at 2.83 to 3.02 Å, 2 Hf at 2.91 and 2.94 Å and 2 Ga at 3.01 Å [cuboctahedron]"}, "shortest_distances_of_other_pairs_Å": {"Ga–Ga": 3.99}, "lowest_mixture_of_other_formulas": [{"formula": "HfAl3", "space_group": "I4/mmm", "share_of_atoms": 0.444, "formation_energy_eV_per_atom": -0.439, "structure_is_from": "the Materials Project"}, {"formula": "HfGaAl2", "space_group": "I4/mmm", "share_of_atoms": 0.444, "formation_energy_eV_per_atom": -0.451, "structure_is_from": "Alexandria"}, {"formula": "Al", "share_of_atoms": 0.111}], "energy_above_that_mixture_meV_per_atom": 109}, "notes_on_the_results": {"notes": ["No lower state came from starting with parallel or opposed spins."]}, "run_times": {"relaxation_and_ground_state": ["The learned potential PET-MAD, first guess at the structure, which DFT may not use (9 atoms): 15 s on 4 vCPUs (AMD EPYC).", "r²SCAN single point, 5 runs (9 atoms): from 7 s (240 k-points, light settings) to 12 s (72 k-points, spin-polarised) on 4 vCPUs, summing to 44 s.", "r²SCAN single point, 8 runs: from 5 s to 12 s (both of those: 9 atoms, 225 k-points, spin-polarised, light settings) on 16 vCPUs, summing to 71 s.", "r²SCAN relaxation, 2 runs (9 atoms): 11 s (270 k-points, 7 steps) and 14 s (648 k-points, 5 steps) on 16 vCPUs (AMD EPYC).", "r²SCAN single point with band energies (9 atoms, 300 k-points, bands at 431 k-points): 31 s on 16 vCPUs (Intel Xeon).", "r²SCAN single point with density of states (9 atoms, 135 k-points, 1,080-point k-mesh for the density of states): 13 s on 16 vCPUs (Intel Xeon).", "r²SCAN+SOC single point with density of states (9 atoms, 135 k-points, 1,080-point k-mesh for the density of states): 21 s on 16 vCPUs (AMD EPYC).", "Together these used 47 vCPU-minutes."]}}